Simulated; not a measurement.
{"series": "Binding of CHO₂⁻, to give M(II) with 1 × formate, at a net charge of +1", "what_changes": "the element M", "about": "These values are gathered from the members' own records, and the series may have further members that aren't given here. A pair of members is compared in the methods that have both. The methods disagree on it if two put it in opposite orders, each by more than any stated margin, and it's otherwise too close to tell if one is within that margin. Signs are counted likewise. A percentage is null where the mean size is within the margin. Agreement between methods doesn't show that they're right.", "quantities": [{"quantity": "log₁₀ K of binding, with 12 outer waters", "methods_and_checks": ["Single points in def2-TZVPD and SMD water, with any CCSD(T) in a local approximation (DLPNO) and near its basis limit, on B3LYP-D4's structures and vibrations of the lowest forms that a learned potential proposed, at 25 °C. Any CCSD(T) has ωB97M-V's outer waters. All methods share their arrangements, which scatter by about 6 kJ/mol a solute, so small differences between members may be chance. Against 553 binding constants that were measured, or follow from measured constants, ωB97M-V's values with 12 outer waters were 2.5 powers of ten off on average (50% of their mean size), with a mean error of +1.8. The other methods' average misses were: PBE0-D3(BJ) 3.3, r²SCAN-D4 2.9, CCSD(T) 2.5 (on 131). Between like-charged cases that differ only in the ion or the ligand, the 2741 changes were off by 67% of their measured mean size, and 92% of the 1754 of a power of ten or more had the right sign. Within one oxidation state, the 2708 changes were off by 67% of their measured mean size, and 92% of the 1736 of a power of ten or more had the right sign. The check of ωB97M-V, whose marks were 2 powers of ten, 50% and 85%, was missed."], "members": [{"member": "Co", "note": "[Co(H₂O)₆]²⁺ + CHO₂⁻ ⇌ [Co(CHO₂)(H₂O)₅]⁺ + H₂O.", "ωB97M-V": 3.0, "PBE0-D3(BJ)": 3.3, "r²SCAN-D4": 3.5}, {"member": "Ni", "note": "[Ni(H₂O)₆]²⁺ + CHO₂⁻ ⇌ [Ni(CHO₂)(H₂O)₅]⁺ + H₂O.", "ωB97M-V": 4.7, "PBE0-D3(BJ)": 5.6, "r²SCAN-D4": 5.1}, {"member": "Cu", "note": "[Cu(H₂O)₆]²⁺ + CHO₂⁻ ⇌ [Cu(CHO₂)(H₂O)₅]⁺ + H₂O.", "ωB97M-V": 2.8, "PBE0-D3(BJ)": 3.5, "r²SCAN-D4": 3.6}, {"member": "Zn", "note": "[Zn(H₂O)₆]²⁺ + CHO₂⁻ ⇌ [Zn(CHO₂)(H₂O)₅]⁺ + H₂O.", "ωB97M-V": 2.9, "PBE0-D3(BJ)": 2.6, "r²SCAN-D4": 2.9, "CCSD(T)": 3.4}], "agreement": {"margin": 0.5, "all methods": {"on_each_member's_sign": {"agree": 4, "disagree": 0}, "on_each_pair's_order": {"agree": 3, "disagree": 0, "too_close_to_tell": 3}}, "PBE0-D3(BJ) against ωB97M-V": {"on_each_member's_sign": {"agree": 4, "disagree": 0}, "on_each_pair's_order": {"agree": 3, "disagree": 0, "too_close_to_tell": 3}, "mean_difference": 0.4, "mean_absolute_difference_as_percent_of_the_mean_size": 16.4, "mean_absolute_difference_in_changes_between_members_as_percent_of_their_mean_size": 69.0}, "r²SCAN-D4 against ωB97M-V": {"on_each_member's_sign": {"agree": 4, "disagree": 0}, "on_each_pair's_order": {"agree": 3, "disagree": 0, "too_close_to_tell": 3}, "mean_difference": 0.425, "mean_absolute_difference_as_percent_of_the_mean_size": 12.7, "mean_absolute_difference_in_changes_between_members_as_percent_of_their_mean_size": 43.1}}}, {"quantity": "log₁₀ K of binding, with no outer waters", "methods_and_checks": ["Single points in def2-TZVPD and SMD water, with any CCSD(T) in a local approximation (DLPNO) and near its basis limit, on B3LYP-D4's structures and vibrations of the lowest forms that a learned potential proposed, at 25 °C. Each species' form was chosen by ωB97M-V, allowing for outer waters, and so needn't be its lowest without them, or in another method. Against 553 binding constants that were measured, or follow from measured constants, ωB97M-V's values with no outer waters were 9.3 powers of ten off on average (185% of their mean size), with a mean error of +9.3. The other methods' average misses were: PBE0-D3(BJ) 10.0, r²SCAN-D4 10.1, LC-ωPBE-D3(BJ) 10.4, CCSD(T) 9.1 (on 188). Between like-charged cases that differ only in the ion or the ligand, the 2741 changes were off by 121% of their measured mean size, and 93% of the 1754 of a power of ten or more had the right sign. Within one oxidation state, the 2708 changes were off by 120% of their measured mean size, and 93% of the 1736 of a power of ten or more had the right sign. The check of ωB97M-V, whose marks were 2 powers of ten, 50% and 85%, was missed."], "members": [{"member": "Co", "note": "[Co(H₂O)₆]²⁺ + CHO₂⁻ ⇌ [Co(CHO₂)(H₂O)₅]⁺ + H₂O.", "ωB97M-V": 6.2, "PBE0-D3(BJ)": 6.5, "r²SCAN-D4": 7.1, "LC-ωPBE-D3(BJ)": 6.1}, {"member": "Ni", "note": "[Ni(H₂O)₆]²⁺ + CHO₂⁻ ⇌ [Ni(CHO₂)(H₂O)₅]⁺ + H₂O.", "ωB97M-V": 7.1, "PBE0-D3(BJ)": 7.4, "r²SCAN-D4": 8.2, "LC-ωPBE-D3(BJ)": 7.1}, {"member": "Cu", "note": "[Cu(H₂O)₆]²⁺ + CHO₂⁻ ⇌ [Cu(CHO₂)(H₂O)₅]⁺ + H₂O.", "ωB97M-V": 8.6, "PBE0-D3(BJ)": 9.1, "r²SCAN-D4": 10.4, "LC-ωPBE-D3(BJ)": 8.9}, {"member": "Zn", "note": "[Zn(H₂O)₆]²⁺ + CHO₂⁻ ⇌ [Zn(CHO₂)(H₂O)₅]⁺ + H₂O.", "ωB97M-V": 5.9, "PBE0-D3(BJ)": 6.1, "r²SCAN-D4": 6.6, "LC-ωPBE-D3(BJ)": 5.7, "CCSD(T)": 6.4}], "agreement": {"margin": 0.5, "all methods": {"on_each_member's_sign": {"agree": 4, "disagree": 0}, "on_each_pair's_order": {"agree": 5, "disagree": 0, "too_close_to_tell": 1}}, "PBE0-D3(BJ) against ωB97M-V": {"on_each_member's_sign": {"agree": 4, "disagree": 0}, "on_each_pair's_order": {"agree": 5, "disagree": 0, "too_close_to_tell": 1}, "mean_difference": 0.325, "mean_absolute_difference_as_percent_of_the_mean_size": 4.7, "mean_absolute_difference_in_changes_between_members_as_percent_of_their_mean_size": 10.0}, "r²SCAN-D4 against ωB97M-V": {"on_each_member's_sign": {"agree": 4, "disagree": 0}, "on_each_pair's_order": {"agree": 5, "disagree": 0, "too_close_to_tell": 1}, "mean_difference": 1.12, "mean_absolute_difference_as_percent_of_the_mean_size": 16.2, "mean_absolute_difference_in_changes_between_members_as_percent_of_their_mean_size": 38.9}, "LC-ωPBE-D3(BJ) against ωB97M-V": {"on_each_member's_sign": {"agree": 4, "disagree": 0}, "on_each_pair's_order": {"agree": 5, "disagree": 0, "too_close_to_tell": 1}, "mean_difference": 0.0, "mean_absolute_difference_as_percent_of_the_mean_size": 2.2, "mean_absolute_difference_in_changes_between_members_as_percent_of_their_mean_size": 17.8}}}, {"quantity": "the product's shortest bond from the centre to that ligand, in Å", "methods_and_checks": ["B3LYP-D4 in C-PCM water, with no outer waters. Each species' form was chosen by ωB97M-V, allowing for outer waters, and so needn't be its lowest without them, or in another method."], "members": [{"member": "Co", "note": "In [Co(CHO₂)(H₂O)₅]⁺.", "B3LYP-D4": 2.074}, {"member": "Ni", "note": "In [Ni(CHO₂)(H₂O)₅]⁺.", "B3LYP-D4": 2.044}, {"member": "Cu", "note": "In [Cu(CHO₂)(H₂O)₅]⁺.", "B3LYP-D4": 1.97}, {"member": "Zn", "note": "In [Zn(CHO₂)(H₂O)₅]⁺.", "B3LYP-D4": 2.06}]}]}